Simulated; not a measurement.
{"formula": "La2RhCu3Sb4", "space_group": "P-4m2", "property": "plasma frequency and Fermi velocity", "method": {"name": "r²SCAN", "program": "The DFT code and BoltzTraP2 26.3.1", "known_error": "In our tests on 28 metals, its plasma frequencies missed the measured ones by 13% in the median and were mostly too high, most of all in the magnets Fe and FeSn, at 1.7 and 2.6 times the measured."}, "notes": ["BoltzTraP2 interpolated the bands from 1560 irreducible k-points. The sums over the Fermi surface are at 300 K, without spin–orbit coupling. The plasma frequency is Drude's, unscreened. All electrons are taken to have one mean free path λ, which isn't calculated. Correlations that make electrons heavier are left out."], "structure": {"cell": {"a": 4.61, "c": 10.303}, "sites": [["La", "2g", 0, 0.5, 0.234], ["Rh", "1a", 0, 0, 0], ["Cu", "1b", 0.5, 0.5, 0], ["Cu", "2g", 0, 0.5, 0.6281], ["Sb", "1c", 0.5, 0.5, 0.5], ["Sb", "1d", 0, 0, 0.5], ["Sb", "2g", 0, 0.5, 0.8739]], "relaxed_in": "r²SCAN", "starting_structure": "a calculated one from the Alexandria database"}, "values": {"plasma_frequency_eV": 3.91, "rms_fermi_velocity_1e5_m_per_s": 5.1, "resistivity_times_mean_free_path_1e-16_ohm_m2": 19.2, "lowest_plasma_frequency_eV": 2.6, "highest_plasma_frequency_eV": 4.42, "resistivity_times_mean_free_path_along_best_axis_1e-16_ohm_m2": 15.8, "resistivity_times_mean_free_path_along_worst_axis_1e-16_ohm_m2": 33.6}, "ground_state": {"method": "r²SCAN", "program": "dft", "energy_above_hull_meV_per_atom": 116, "magnetic_order": "none"}, "notes_on_the_results": {"notes": ["The plasma frequency is 4.42 eV in the ab plane and 2.60 along c, with a root mean square of 3.91. On their own k-mesh, these sums have 0.49 states per eV and atom at the Fermi level.", "The resistivity times λ is 15.8 × 10⁻¹⁶ Ω m² in the ab plane and 33.6 along c, with a harmonic mean of 19.2."]}, "run_times": {"this_property": ["r²SCAN single point with band energies (10 atoms, 196 k-points, bands at 50 k-points): 20 s on 4 vCPUs (AMD EPYC).", "r²SCAN single point with band energies, 9 runs (10 atoms, 196 k-points): from 19 s (bands at 105 k-points) to 79 s (bands at 780 k-points) on 16 vCPUs, summing to 7.3 min.", "BoltzTraP2, band interpolation and Boltzmann transport, 5 runs (10 atoms): from 4 s (5 bands, 50 irreducible k-points) to 23 s (6 bands, 1,560 irreducible k-points) on 4 vCPUs (AMD EPYC), summing to 45 s.", "Together these used 2.0 vCPU-hours."]}}